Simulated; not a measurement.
{"formula": "ZrTaFe2", "space_group": "P4/mmm", "property": "optical response and colour of a metal", "method": {"name": "r²SCAN", "program": "dft", "known_error": "In our tests on 21 metals, its reflectance near 633 nm missed the measured one by 4 percentage points in the median, but by 19 to 28 in copper, TiN and AuAl₂, and in an earlier test by 38 in VN."}, "notes": ["The spectrum is that of independent particles, without local fields or spin–orbit coupling. The free electrons' damping isn't calculated, but taken as 0.1 eV. The transitions between bands are smeared by 0.1 eV, and their lifetimes, which would smooth peaks and dips, are left out.", "A reflectance is a flat surface's at normal incidence, and the colour is that of its mirror reflection in daylight. They and ε are means over polarisations. The film is free-standing and has that mean ε, and the sunlight is AM1.5G. The sphere is far smaller than the wavelength, and a value for a range is a mean over photon energy.", "These are the figures of the magnetic order that is given, and can change much with that order. The plasma energy and colour can be far off if the moments are false. Its magnetic order, with its orbitals, has less symmetry than the structure, and so adds to any difference between polarisations. Domains, or warmth, would average that part out.", "The lowest plasmon is taken as the first energy at which ε₁ rises through zero with an ε₂ under 2, or under 5 if that zero is sharp. The strongest peak of energy loss can lie far higher. Over 8 eV ε₁ often grazes zero, so the plasmon can be many eV wide, and another zero could have counted. Its energy hasn't been tested against measurement.", "The remaining notes are on the crystal's structure and ground state.", "r²SCAN puts the magnetic metals Cr, Fe and Co too low in energy beside many of their compounds, so one that has been made can seem unstable, most of all where that element is among its competing phases.", "r²SCAN can give a metal moments that are too large, or that the real one lacks, and can choose the wrong order."], "caution": "The crystal's structure or ground state is in some doubt; see the notes after the results.", "values": {"unscreened_plasma_energy_of_free_electrons_eV": 3.96, "polarisation_of_plasmon_and_onset": "none, as they are those of the mean ε", "lowest_plasmon_eV": 19.73, "interband_onset_eV": null, "reflectance_percent": {"450 nm": 54, "550 nm": 53, "633 nm": 57, "650 nm": 56}, "permittivity_at_633_nm": {"ε1": 3.8, "ε2": 27}, "interband_ε2": {"0.5 eV": 70, "0.75 eV": 39, "1 eV": 31, "1.25 eV": 29, "1.5 eV": 26, "2 eV": 26, "3 eV": 20, "5 eV": 14}, "colour_CIELAB": {"L*": 78, "a*": 2, "b*": 1, "C*": 2}, "sunlight_absorbed_by_an_opaque_piece_percent": 42, "daylight_through_a_10_nm_film_percent": 19, "width_of_hyperbolic_range_eV": null, "absorption_of_a_small_sphere_in_water_um2_per_um3": {"400 to 700 nm": 11, "700 to 1350 nm": 4.6}, "mean_interband_ε2_from_800_to_2500_nm": 35}, "structure": {"cell": {"a": 3.089, "c": 6.373}, "sites": [["Zr", "1a", 0, 0, 0], ["Ta", "1b", 0, 0, 0.5], ["Fe", "2h", 0.5, 0.5, 0.2691]], "relaxed_in": "r²SCAN", "starting_structure": "a calculated one from the Alexandria database"}, "ground_state": {"method": "r²SCAN", "program": "dft", "energy_above_hull_meV_per_atom": 116, "magnetic_order": "antiferromagnetic"}, "notes_on_the_results": {"notes": ["The free electrons' plasma energy is 3.96 eV (4.0 across c and 3.8 along c). The mean ε₁ first rises through zero at 1.03 eV, but with an ε₂ of 32 that is too damped to count as a plasmon. The lowest zero that is sharp, or has little loss, is the plasmon at 19.73 eV.", "The mean ε₂ of the transitions between bands is already over 1 at 0.3 eV, the lowest energy that is looked at, so no onset is given. A clear window, in which it stays under 1 just above the plasmon, is looked for only where the plasmon lies under 5 eV.", "The absorption of a small sphere of it in water has no strong, clear peak between 0.5 and 5 eV, but rises to 39 μm² per μm³ by 5 eV. The sphere's plasmon needs ε₁ near −3.5 and a small ε₂.", "From 2.95 eV to 3.71 eV, ε₁ is negative for one polarisation and positive for another, and that is the widest of several such stretches. But to count as hyperbolic it has to be larger in size than ε₂ in both, and no such range is 0.05 eV wide. Within that stretch it comes nearest at 3.43 eV, where ε is −0.09 + 19i across c and −0.90 + 19i along c.", "The order of its spins splits polarisations that the structure makes alike, so its contrast between polarisations and any hyperbolic range may owe something to that order, and aren't given as values.", "The remaining notes are on the crystal's structure and ground state.", "In its magnetic order, a distortion strains the crystal by up to 1.1%, which is averaged out in the structure that is given."]}, "run_times": {"this_property": ["r²SCAN single point with independent-particle optics (8 atoms, 1,728 k-points, 137 bands, k·p interpolation between the k-points, spin-polarised): 3.2 min on 16 vCPUs (AMD EPYC)."]}}